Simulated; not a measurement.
{"formula": "Cs3Ba2NpSe6", "space_group": "C2/m", "property": "magnetic ground state among collinear orders", "method": {"name": "r²SCAN+rVV10", "program": "dft", "known_error": "On compounds of Ce, Yb and the actinides in our tests, it told rightly whether a magnet has a net moment or is an antiferromagnet in 29 of 41, and gave moments to 30 of 43 that have no magnetic order."}, "notes": ["The moments are spins alone, and a site's is that within a sphere whose radius is about 0.4 of its atom's shortest bond.", "A label such as Se1 counts that element's sites, in the structure's order.", "The values with spin–orbit coupling rest on a further run, with no atom moved and the spins started along c. All the others leave it out. A small change in an actinide's spin doesn't show that the coupling matters little.", "A partly filled 5f shell has several states in r²SCAN, and a calculation can end in one that is up to 0.1 eV per atom above the lowest, with another gap and another ranking of the magnetic orders.", "The moments on neptunium are the spins alone, without the orbital moment, which opposes the spin and is usually as large or larger. The real moments on neptunium, and their order, may be quite different, or they may vanish.", "r²SCAN puts the filled 5f levels of neptunium too high and the empty ones too low, so the real gap may be much wider than r²SCAN's.", "With spin–orbit coupling a gap in r²SCAN+rVV10 is usually too narrow, so it needn't be nearer the real one than the gap without."], "caution": "Some of these results are doubtful; see the notes after them.", "structure": {"cell": {"a": 7.93, "b": 13.665, "c": 8.657, "beta": 107.65}, "sites": [["Cs", "2a", 0, 0, 0], ["Cs", "4g", 0, 0.3229, 0], ["Ba", "4h", 0, 0.1655, 0.5], ["Np", "2d", 0, 0.5, 0.5], ["Se", "4i", 0.2805, 0, 0.6998], ["Se", "8j", 0.2091, 0.3555, 0.6945]], "relaxed_in": "r²SCAN+rVV10", "starting_structure": "a calculated one from the Alexandria database"}, "values": {"magnetic_order": "antiferromagnetic", "kind_of_order_is_decided_in_this_method": true, "net_moment_μB_per_formula_unit": 0.0, "site_moments_μB": {"Np": [2.67, -2.67], "Se1": [0.09, -0.09], "Se2": [0.09, -0.09]}, "with_spin_orbit": {"sizes_of_spin_moments_μB": {"Np": 2.45}}, "without_it_on_the_same_k_points": {"sizes_of_spin_moments_μB": {"Np": 2.67}}, "list_of_orders": [{"order": "the ground state's order (spins opposed in all of the Np–Np pairs at 7.90 Å and all at 8.66 Å)", "energy_meV_per_magnetic_atom": -3.4}, {"order": "spins opposed in half of the Np–Np pairs at 7.90 Å and none at 8.66 Å", "energy_meV_per_magnetic_atom": -3.2}, {"order": "spins opposed in half of the Np–Np pairs at 7.90 Å and all at 8.66 Å", "energy_meV_per_magnetic_atom": -3.1}, {"order": "spins opposed in all of the Np–Np pairs at 7.90 Å and none at 8.66 Å", "energy_meV_per_magnetic_atom": -3.1}, {"order": "parallel spins", "energy_meV_per_magnetic_atom": 0}]}, "ground_state": {"method": "r²SCAN+rVV10", "program": "dft", "energy_above_hull_meV_per_atom": 22}, "notes_on_the_results": {"notes": ["By their coarse meshes of k-points, the list's energies can be several meV off.", "Spins are opposed in all of the Np–Np pairs at 7.90 Å and in none at 7.93 Å. With its spins parallel, the net moment is 2.00 μB per formula unit, which counts the spin outside the spheres too.", "This is the lowest state found from seven collinear starts. The list's distances and energies, per Np, are from rougher runs with fewer k-points, on the structure relaxed from parallel spins. With the full k-points, and relaxed only where that promised a gain, this state lies 3.3 meV per Np below parallel spins. Relaxing this order promised next to no gain, so its structure is the one to which the parallel start relaxed. The list leaves out further states, from −0.2 up.", "The ground state's band edges weren't searched for again with spin–orbit coupling, so its gap with that may be too wide.", "A run with spin–orbit coupling can settle in several states, so it was started both afresh and from the saved density of a run without the coupling. The start from the density gives the values with the coupling, since it ended 20 meV per Np atom below the fresh start, which had a gap of 0.53 eV. These starts can't rule out a still lower state. Each run that read the density was on the DFT code, and its time includes a repeat of the run that saved it."]}}